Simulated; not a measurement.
{"material": "amorphous SiO₂/largely crystalline HfO₂ with an oxide layer of 75% Ge and 25% Ca", "family": "dipole layers between amorphous silica and largely crystalline hafnia", "design": {"dopant": "Ge", "codopant": "Ca", "share": 25}, "added_cations_1e14_per_cm2": {"Ca": 1.81, "Ge": 5.44}, "method": "Learned potentials made this structure. NEP89 quenched the two films, and PET-MAD relaxed them, and then, with every mass set to 25 u, melted the middle of the stack at 5000 K, held it at 3200 K for 4.5 ps, cooled it to 1400 K in 9 ps and then to 100 K, and relaxed it. r²SCAN at 500 eV (PAW, Γ point, dipole correction) then relaxed it for up to 12 steps, towards 0.12 eV/Å. Atoms tagged 0 stayed where the potentials put them, and those tagged 2 moved as one body. The undoped stacks' and crystalline oxides' values were calculated beforehand in the DFT code, with the same PAW files. A threshold shift is the vacuum step of a blank, which is the same stack with a layer of HfO₂, less this stack's.", "check_against_measurements": "This method missed its check: for six elements, differences between mean shifts were 0.32 V off, where 0.25 was allowed and predicting no change gives 0.44. That supports a large change's direction, and not its size. The other quantities are unchecked. No measured shift was compared for Ca. No measured shift was compared for Ge.", "limits": "There is no silicon channel, gate metal or fixed charge, and the layer was put at the interface by hand. The potentials have no explicit long-range electrostatics. PET-MAD's energies favour large dipoles more than r²SCAN's do, so it probably exaggerates differences between layers. The slab's free faces can set its gap. The melt's height is fixed by an assumed volume for each oxide, which the added thickness mostly repeats.", "note": "This is one small glass. Its step scatters from glass to glass by 0.6 to 1.2 V, depending on the layer, so only the mean of many is a prediction. A state's shares are as the DFT code divides it among the atoms, and another division would give other shares.", "zero_of_the_shifts": "The blank only adds HfO₂ to HfO₂, which should shift nothing, yet its vacuum step lies 0.26 ± 0.05 V from that of the stack with no layer, for an unknown cause. So the zero of these shifts is unsure by about that much, and those from the blank were mostly more negative than the measured ones. This layer's mean shift is negative from the blank and positive from the stack with no layer, so the calculation doesn't show which way it moves a threshold.", "threshold_shift_of_all_cells_V": {"mean": -0.26, "standard_error": 0.087, "cells": 128, "mean_from_the_stack_with_no_layer": 0.005}, "r2SCAN": {"vacuum_step_hafnia_less_silica_eV": -0.881, "slab_gap_eV": 3.388, "highest_filled_state_shares": {"Si": 0.0, "O": 0.95, "Hf": 0.05, "Ge": 0.0, "Ca": 0.0}, "lowest_empty_state_shares": {"Si": 0.02, "O": 0.57, "Hf": 0.07, "Ge": 0.33, "Ca": 0.01}, "threshold_shift_V": -0.492, "largest_force_left_eV_per_angstrom": 0.097, "dopants": {"Ca": {"effective_coordination_number": 4.64, "oxygen_bond_angstrom": 2.401, "share_of_its_oxygens_on_Si": 0.2, "share_of_its_oxygens_on_Hf": 0.9}, "Ge": {"effective_coordination_number": 4.08, "oxygen_bond_angstrom": 1.773, "share_of_its_oxygens_on_Si": 0.26, "share_of_its_oxygens_on_Hf": 0.47}}, "Si_O_Si_bridges": 44, "oxygens_on_one_Si": 8, "O_O_bonds": 0}, "structure_from_the_learned_potentials": {"cell_angstrom": [10.5, 10.5, 29.0], "elements": "Si Si Si O Si O Si O O O O Si Si Si Si O O Si O Si Si O O Si O Si O O Si O O Si O Si O Si Si O Si Si Si O O O O O O O O Si O O O O Si O O O O O O O O O O O O O O O O O O Hf Hf O O O O O O O O O Hf O O O O O O O O Hf O O O Hf O Hf O O Hf O Hf Hf Hf O O O Hf O O Hf Hf O O Hf O O Hf Hf O O O Hf Hf O O Hf Hf O Hf O O O O Hf Hf O O Hf O O Ge Ca O O Ge O Ge Ge Ca O O O O O O O O O O O Ge Ge", "tags": "1011110001110111010111011010011010000100011100000101010010010000010101112111121121112221222121112212112211222222221122221121211112112121121212211111111111111111111111", "positions_angstrom": [[2.865, 6.201, 11.631], [4.583, 10.281, 6.149], [5.549, 6.034, 10.958], [0.692, 1.051, 10.625], [9.844, 9.854, 13.695], [8.286, 4.216, 10.108], [7.96, 3.932, 8.535], [3.571, 0.845, 5.391], [2.392, 4.998, 7.653], [2.83, 3.24, 14.438], [5.862, 6.966, 9.678], [8.405, 5.466, 11.159], [2.43, 1.911, 5.908], [2.178, 1.616, 10.832], [4.464, 3.207, 10.326], [3.105, 0.63, 9.926], [4.439, 0.126, 7.752], [1.96, 3.386, 13.066], [9.932, 1.533, 7.408], [9.293, 3.696, 13.29], [10.007, 10.44, 10.655], [4.429, 6.502, 12.006], [4.771, 2.489, 8.93], [1.594, 7.844, 13.923], [4.956, 4.704, 10.27], [3.667, 1.329, 8.554], [2.862, 6.352, 9.992], [2.744, 3.464, 5.48], [8.448, 7.494, 6.706], [8.795, 3.709, 14.809], [2.323, 1.906, 12.415], [3.612, 7.319, 6.436], [2.368, 4.765, 12.276], [7.721, 10.218, 5.968], [0.664, 5.128, 5.788], [2.115, 6.365, 8.485], [6.062, 6.389, 8.175], [8.178, 2.788, 12.48], [2.249, 4.91, 6.028], [8.604, 1.15, 8.261], [9.87, 1.815, 5.804], [2.804, 3.067, 10.326], [10.442, 8.993, 10.039], [8.96, 6.819, 10.469], [9.361, 3.34, 5.466], [0.924, 1.578, 5.339], [7.606, 2.42, 8.076], [9.434, 7.773, 7.984], [8.337, 8.736, 5.666], [9.994, 7.538, 9.447], [4.711, 6.505, 7.315], [5.282, 2.492, 11.517], [7.852, 10.403, 7.58], [9.475, 10.157, 12.155], [9.651, 4.77, 6.21], [9.295, 4.494, 7.783], [0.639, 6.461, 9.127], [6.132, 10.405, 5.622], [3.072, 6.178, 5.38], [9.301, 5.091, 12.443], [4.128, 8.732, 5.85], [7.008, 7.414, 7.4], [8.808, 6.131, 5.876], [6.715, 4.896, 8.164], [2.352, 7.602, 7.446], [0.922, 9.325, 13.704], [8.712, 0.802, 5.224], [2.098, 7.367, 12.463], [2.51, 1.845, 7.535], [8.867, 0.696, 9.782], [8.824, 8.916, 14.573], [0.364, 3.274, 13.275], [8.608, 1.733, 23.702], [3.176, 7.086, 19.66], [8.412, 0.01, 19.62], [7.753, 6.591, 15.245], [2.095, 8.869, 19.826], [8.578, 3.484, 21.748], [5.347, 3.254, 18.4], [1.737, 3.923, 18.681], [0.923, 8.719, 23.776], [7.22, 8.859, 20.024], [6.79, 6.713, 18.648], [1.496, 6.822, 18.543], [4.732, 5.221, 22.232], [8.612, 8.725, 23.712], [8.575, 10.472, 21.756], [2.748, 8.19, 15.102], [5.852, 3.474, 21.936], [3.362, 1.726, 23.714], [8.581, 6.983, 21.746], [1.826, 0.029, 17.926], [0.608, 6.978, 21.946], [3.63, 3.35, 19.543], [9.792, 0.184, 18.053], [9.55, 5.424, 20.042], [3.364, 8.716, 23.702], [7.322, 6.974, 23.328], [7.583, 9.572, 17.671], [9.988, 5.229, 22.233], [0.426, 2.228, 16.503], [4.862, 6.271, 15.015], [7.316, 3.479, 23.328], [3.329, 6.955, 21.754], [8.396, 7.186, 19.658], [3.318, 0.032, 19.55], [9.988, 8.724, 22.245], [3.322, 10.478, 21.757], [3.323, 3.466, 21.748], [3.362, 5.212, 23.708], [9.989, 1.727, 22.24], [0.921, 1.727, 23.77], [0.919, 5.227, 23.766], [7.32, 10.476, 23.336], [9.604, 7.138, 15.828], [9.554, 7.162, 17.951], [0.6, 3.477, 21.95], [2.073, 10.472, 23.346], [6.173, 8.722, 23.76], [0.601, 10.474, 21.962], [5.934, 8.539, 18.405], [5.946, 1.544, 17.508], [6.167, 5.225, 23.757], [6.619, 0.316, 15.588], [8.609, 5.233, 23.699], [0.224, 5.221, 18.404], [8.65, 0.063, 16.235], [10.098, 5.118, 16.481], [8.07, 1.994, 16.657], [2.072, 6.969, 23.339], [0.594, 8.829, 18.398], [4.575, 8.595, 20.038], [4.731, 1.726, 22.238], [9.819, 8.771, 20.021], [6.169, 1.732, 23.761], [9.825, 1.566, 20.149], [4.185, 0.512, 14.156], [4.74, 8.72, 22.235], [0.575, 1.87, 18.572], [5.847, 10.476, 21.952], [0.127, 8.871, 16.397], [2.072, 3.473, 23.337], [5.854, 6.971, 21.937], [4.122, 5.275, 20.064], [4.254, 2.24, 14.742], [1.584, 0.349, 15.63], [4.558, 1.64, 20.215], [6.675, 0.522, 12.805], [6.539, 2.254, 12.722], [9.518, 3.443, 18.242], [9.462, 3.269, 16.39], [4.021, 7.436, 16.043], [7.646, 3.502, 19.655], [4.871, 10.413, 18.158], [5.57, 8.389, 16.196], [3.982, 7.357, 17.776], [4.226, 1.975, 16.428], [7.126, 1.402, 19.198], [6.919, 5.767, 11.763], [5.96, 8.572, 13.621], [9.889, 0.661, 14.648], [0.543, 6.8, 14.504], [2.21, 1.74, 19.711], [5.75, 2.953, 14.141], [6.3, 7.355, 14.85], [5.822, 10.261, 14.13]]}, "structure_after_r2SCAN": {"cell_angstrom": [10.5, 10.5, 29.0], "elements": "Si Si Si O Si O Si O O O O Si Si Si Si O O Si O Si Si O O Si O Si O O Si O O Si O Si O Si Si O Si Si Si O O O O O O O O Si O O O O Si O O O O O O O O O O O O O O O O O O Hf Hf O O O O O O O O O Hf O O O O O O O O Hf O O O Hf O Hf O O Hf O Hf Hf Hf O O O Hf O O Hf Hf O O Hf O O Hf Hf O O O Hf Hf O O Hf Hf O Hf O O O O Hf Hf O O Hf O O Ge Ca O O Ge O Ge Ge Ca O O O O O O O O O O O Ge Ge", "tags": "1011110001110111010111011010011010000100011100000101010010010000010101112111121121112221222121112212112211222222221122221121211112112121121212211111111111111111111111", "positions_angstrom": [[2.828, 6.26, 11.642], [4.583, 10.281, 6.149], [5.507, 6.046, 10.942], [0.701, 1.006, 10.634], [9.782, 9.959, 13.722], [8.281, 4.187, 10.105], [7.96, 3.932, 8.535], [3.571, 0.845, 5.391], [2.392, 4.998, 7.653], [2.773, 3.29, 14.402], [5.855, 6.981, 9.671], [8.367, 5.455, 11.136], [2.43, 1.911, 5.908], [2.169, 1.62, 10.814], [4.419, 3.242, 10.298], [3.118, 0.636, 9.933], [4.439, 0.126, 7.752], [1.922, 3.424, 13.024], [9.932, 1.533, 7.408], [9.272, 3.752, 13.276], [9.983, 10.436, 10.671], [4.401, 6.527, 12.0], [4.771, 2.489, 8.93], [1.521, 7.938, 13.941], [4.879, 4.748, 10.217], [3.667, 1.329, 8.554], [2.838, 6.411, 9.998], [2.744, 3.464, 5.48], [8.448, 7.494, 6.706], [8.789, 3.872, 14.788], [2.322, 1.95, 12.386], [3.612, 7.319, 6.436], [2.333, 4.803, 12.239], [7.721, 10.218, 5.968], [0.664, 5.128, 5.788], [2.115, 6.365, 8.485], [6.062, 6.389, 8.175], [8.15, 2.83, 12.499], [2.249, 4.91, 6.028], [8.604, 1.15, 8.261], [9.87, 1.815, 5.804], [2.76, 3.072, 10.27], [10.397, 8.973, 10.076], [8.906, 6.796, 10.417], [9.361, 3.34, 5.466], [0.924, 1.578, 5.339], [7.606, 2.42, 8.076], [9.434, 7.773, 7.984], [8.337, 8.736, 5.666], [9.977, 7.525, 9.449], [4.711, 6.505, 7.315], [5.236, 2.567, 11.509], [7.852, 10.403, 7.58], [9.424, 10.21, 12.169], [9.651, 4.77, 6.21], [9.295, 4.494, 7.783], [0.629, 6.457, 9.119], [6.132, 10.405, 5.622], [3.072, 6.178, 5.38], [9.289, 5.132, 12.41], [4.128, 8.732, 5.85], [7.008, 7.414, 7.4], [8.808, 6.131, 5.876], [6.715, 4.896, 8.164], [2.352, 7.602, 7.446], [0.857, 9.423, 13.718], [8.712, 0.802, 5.224], [2.057, 7.411, 12.5], [2.51, 1.845, 7.535], [8.87, 0.705, 9.779], [8.752, 9.036, 14.602], [0.328, 3.287, 13.216], [8.38, 1.994, 23.757], [2.992, 7.331, 19.722], [8.234, 0.266, 19.665], [7.655, 6.724, 15.345], [1.903, 9.114, 19.89], [8.349, 3.745, 21.803], [5.13, 3.453, 18.392], [1.546, 4.159, 18.732], [0.695, 8.98, 23.83], [7.023, 9.122, 20.063], [6.611, 6.963, 18.702], [1.311, 7.04, 18.637], [4.504, 5.482, 22.287], [8.383, 8.986, 23.766], [8.347, 10.733, 21.811], [2.66, 8.278, 15.118], [5.624, 3.735, 21.99], [3.134, 1.986, 23.769], [8.352, 7.244, 21.801], [1.686, 0.252, 17.984], [0.379, 7.238, 22.001], [3.437, 3.596, 19.586], [9.643, 0.402, 18.102], [9.326, 5.656, 20.086], [3.135, 8.977, 23.757], [7.093, 7.235, 23.383], [7.426, 9.831, 17.725], [9.759, 5.49, 22.288], [0.291, 2.417, 16.549], [4.768, 6.375, 15.129], [7.088, 3.74, 23.383], [3.1, 7.216, 21.809], [8.212, 7.441, 19.703], [3.15, 0.275, 19.599], [9.76, 8.985, 22.3], [3.094, 10.739, 21.812], [3.095, 3.726, 21.803], [3.133, 5.473, 23.763], [9.76, 1.988, 22.295], [0.693, 1.988, 23.825], [0.69, 5.488, 23.821], [7.091, 10.737, 23.391], [9.504, 7.329, 15.862], [9.383, 7.383, 17.994], [0.372, 3.738, 22.004], [1.844, 10.733, 23.4], [5.944, 8.983, 23.815], [0.373, 10.735, 22.017], [5.761, 8.799, 18.458], [5.812, 1.773, 17.536], [5.938, 5.486, 23.812], [6.563, 0.442, 15.544], [8.38, 5.494, 23.754], [0.032, 5.454, 18.462], [8.537, 0.251, 16.261], [9.975, 5.321, 16.523], [7.948, 2.19, 16.644], [1.843, 7.23, 23.394], [0.43, 9.06, 18.467], [4.377, 8.849, 20.084], [4.503, 1.987, 22.293], [9.621, 9.026, 20.07], [5.941, 1.993, 23.816], [9.64, 1.812, 20.194], [4.14, 0.58, 14.115], [4.511, 8.981, 22.29], [0.399, 2.096, 18.629], [5.619, 10.736, 22.006], [0.013, 9.075, 16.448], [1.844, 3.734, 23.392], [5.625, 7.232, 21.992], [3.933, 5.519, 20.118], [4.205, 2.3, 14.695], [1.468, 0.529, 15.698], [4.364, 1.892, 20.264], [6.619, 0.581, 12.761], [6.499, 2.315, 12.702], [9.343, 3.662, 18.265], [9.343, 3.466, 16.415], [3.913, 7.569, 16.108], [7.451, 3.79, 19.693], [4.729, 10.664, 18.216], [5.451, 8.545, 16.236], [3.8, 7.614, 17.836], [4.13, 2.079, 16.381], [6.974, 1.679, 19.23], [6.874, 5.726, 11.73], [5.901, 8.631, 13.651], [9.815, 0.783, 14.655], [0.429, 6.942, 14.535], [2.029, 1.981, 19.755], [5.708, 3.016, 14.118], [6.195, 7.466, 14.934], [5.775, 10.334, 14.104]]}, "run_times": ["melt and quench of 2 cells with the learned potential PET-MAD, 64 runs (166 atoms): 2,285 to 4,811 s each on 4 vCPUs (AMD EPYC, Intel Xeon).", "r²SCAN relaxation, 128 runs (166 atoms): 95 to 694 s each on 16 vCPUs (AMD EPYC, Intel Xeon).", "HSE06 single point, 4 runs (166 atoms): 393 to 558 s each on 16 vCPUs (AMD EPYC)."]}